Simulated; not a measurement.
{"material": "amorphous Ta₀.₇In₀.₃O₂.₂ on 4H-SiC", "family": "amorphous insulators on GaN and silicon carbide", "design": {"channel": "4H-SiC", "host": "Ta", "guest": "In", "share": 0.3, "nitrogen": 0}, "what": "one periodic stack of amorphous Ta₀.₇In₀.₃O₂.₂ and 4H-SiC(0001), with two interfaces", "formula": "In9Ta21C120H24O78Si120", "method": "Quenched from the melt with the learned potential PET-MAD, and partly relaxed in r²SCAN with the channel's inner planes held. The barriers use this stack's line-up, HSE06 edges for the channel, and dielectric-dependent PBE0 edges for the vibrating glass. The channel is two mirrored halves, whose backs are capped with hydrogen and face each other across a gap.", "check_against_measurements": {"summary": "Barriers for holes were compared with 18 photoemission values from three groups, mostly of simple oxides on GaN. A change of insulator within one group's values was 0.63 eV off, against 1.03 eV for predicting no change, but among the metal oxides alone it was hardly better than predicting no change. Barriers for electrons failed the same check (1.6 eV off, no better than no change), and oxynitrides, the interface's own dipole and the other properties are unchecked.", "properties": {"barrier for holes": {"bar": "missed, with an error in a change of 0.63 eV, where 0.5 was allowed and predicting no change gives 1.03", "least_change_taken_as_resolved": "0.65 eV"}}, "failed": {"barrier for electrons": "an error in a change of 1.63 eV, against a bar of 0.50 and 1.60 for predicting no change"}}, "known_limit": "Against 12 measured cases on GaN and SiC, ten of this method's conduction edges were within about 0.8 eV, as often high as low. MgO's was about 3 eV too low, and that of an oxide of Al and Ti 1.5 eV too high. So a change in the barrier for electrons between insulators was no better than predicting none.", "caveats": ["By our own rule, a cell is partly crystallised if its cations' strongest Bragg peak is over half a perfect crystal's. Glassy ones have 0.15 to 0.4 of it, and some lie between.", "The hybrid's gaps of these glasses can miss those of real films by about 2 eV either way. Silica's is 9.9 eV against a measured 8.9 (Afanas'ev and Stesmans, 2000), and MgO's barriers on GaN are 2.3 eV for holes and 0.1 for electrons, against a measured 1.2 and 2.8 (Supardan and colleagues, 2019)."], "quench_ps": 13.8, "partly_crystallised": false, "strongest_bragg_peak_of_the_cations": 0.406, "barriers_ev": {"electrons": 0.419, "holes": 1.856}, "r2scan_gap_at_one_k_point_ev": 1.921, "largest_force_left_ev_angstrom": 0.51, "structure_from_learned_potential": {"lattice_angstrom": [[9.228, 5.328, 0.0], [-9.228, 5.328, 0.0], [0.0, 0.0, 45.571]], "sites_fractional": [["Si", 0.9983, 0.5047, 0.6017], ["Si", 0.1648, 0.8346, 0.6009], ["Si", 0.9947, 0.0009, 0.6026], ["Si", 0.1678, 0.3357, 0.6012], ["Si", 0.3322, 0.6681, 0.6016], ["Si", 0.3334, 0.1694, 0.6018], ["Si", 0.4954, 0.4999, 0.6018], ["Si", 0.6639, 0.8362, 0.602], ["Si", 0.4994, 0.0023, 0.602], ["Si", 0.6659, 0.3365, 0.601], ["Si", 0.8329, 0.6696, 0.6019], ["Si", 0.8308, 0.1731, 0.6024], ["C", 0.1654, 0.6682, 0.5872], ["C", 0.3321, 0.0021, 0.588], ["C", 0.1641, 0.1661, 0.5879], ["C", 0.3316, 0.5014, 0.5869], ["C", 0.4989, 0.8349, 0.5873], ["C", 0.4993, 0.3352, 0.5873], ["C", 0.6651, 0.6685, 0.5886], ["C", 0.8304, 0.0044, 0.5883], ["C", 0.6659, 0.1698, 0.5874], ["C", 0.832, 0.5035, 0.5871], ["C", 0.9979, 0.8364, 0.5876], ["C", 0.9998, 0.3368, 0.5883], ["Si", 0.1664, 0.6667, 0.5463], ["Si", 0.3331, 0.0004, 0.5466], ["Si", 0.166, 0.1661, 0.5466], ["Si", 0.333, 0.5002, 0.5462], ["Si", 0.4999, 0.8335, 0.5464], ["Si", 0.4999, 0.3336, 0.5463], ["Si", 0.6663, 0.6669, 0.5468], ["Si", 0.8327, 0.001, 0.5467], ["Si", 0.6667, 0.1669, 0.5463], ["Si", 0.8331, 0.5008, 0.5462], ["Si", 0.9995, 0.834, 0.5464], ["Si", 1.0, 0.3339, 0.5466], ["C", 0.1667, 0.5, 0.5324], ["C", 0.3333, 0.8333, 0.5324], ["C", 0.1667, 1.0, 0.5324], ["C", 0.3333, 0.3333, 0.5324], ["C", 0.5, 0.6667, 0.5324], ["C", 0.5, 0.1667, 0.5324], ["C", 0.6667, 0.5, 0.5324], ["C", 0.8333, 0.8333, 0.5324], ["C", 0.6667, 1.0, 0.5324], ["C", 0.8333, 0.3333, 0.5324], ["C", 0.0, 0.6667, 0.5324], ["C", 0.0, 0.1667, 0.5324], ["Si", 0.1667, 0.5, 0.4908], ["Si", 0.3333, 0.8333, 0.4908], ["Si", 0.1667, 1.0, 0.4908], ["Si", 0.3333, 0.3333, 0.4908], ["Si", 0.5, 0.6667, 0.4908], ["Si", 0.5, 0.1667, 0.4908], ["Si", 0.6667, 0.5, 0.4908], ["Si", 0.8333, 0.8333, 0.4908], ["Si", 0.6667, 1.0, 0.4908], ["Si", 0.8333, 0.3333, 0.4908], ["Si", 0.0, 0.6667, 0.4908], ["Si", 0.0, 0.1667, 0.4908], ["C", 0.1667, 0.6667, 0.477], ["C", 0.3333, 0.0, 0.477], ["C", 0.1667, 0.1667, 0.477], ["C", 0.3333, 0.5, 0.477], ["C", 0.5, 0.8333, 0.477], ["C", 0.5, 0.3333, 0.477], ["C", 0.6667, 0.6667, 0.477], ["C", 0.8333, 0.0, 0.477], ["C", 0.6667, 0.1667, 0.477], ["C", 0.8333, 0.5, 0.477], ["C", 0.0, 0.8333, 0.477], ["C", 0.0, 0.3333, 0.477], ["Si", 0.1667, 0.6667, 0.4356], ["Si", 0.3333, 0.0, 0.4356], ["Si", 0.1667, 0.1667, 0.4356], ["Si", 0.3333, 0.5, 0.4356], ["Si", 0.5, 0.8333, 0.4356], ["Si", 0.5, 0.3333, 0.4356], ["Si", 0.6667, 0.6667, 0.4356], ["Si", 0.8333, 0.0, 0.4356], ["Si", 0.6667, 0.1667, 0.4356], ["Si", 0.8333, 0.5, 0.4356], ["Si", 0.0, 0.8333, 0.4356], ["Si", 0.0, 0.3333, 0.4356], ["C", 1.0, 0.5, 0.4219], ["C", 0.1667, 0.8333, 0.4219], ["C", 0.0, 0.0, 0.4219], ["C", 0.1667, 0.3333, 0.4219], ["C", 0.3333, 0.6667, 0.4219], ["C", 0.3333, 0.1667, 0.4219], ["C", 0.5, 0.5, 0.4219], ["C", 0.6667, 0.8333, 0.4219], ["C", 0.5, 1.0, 0.4219], ["C", 0.6667, 0.3333, 0.4219], ["C", 0.8333, 0.6667, 0.4219], ["C", 0.8333, 0.1667, 0.4219], ["Si", 1.0, 0.5, 0.3803], ["Si", 0.1667, 0.8333, 0.3803], ["Si", 0.0, 0.0, 0.3803], ["Si", 0.1667, 0.3333, 0.3803], ["Si", 0.3333, 0.6667, 0.3803], ["Si", 0.3333, 0.1667, 0.3803], ["Si", 0.5, 0.5, 0.3803], ["Si", 0.6667, 0.8333, 0.3803], ["Si", 0.5, 1.0, 0.3803], ["Si", 0.6667, 0.3333, 0.3803], ["Si", 0.8333, 0.6667, 0.3803], ["Si", 0.8333, 0.1667, 0.3803], ["C", 0.1667, 0.6667, 0.3665], ["C", 0.3333, 0.0, 0.3665], ["C", 0.1667, 0.1667, 0.3665], ["C", 0.3333, 0.5, 0.3665], ["C", 0.5, 0.8333, 0.3665], ["C", 0.5, 0.3333, 0.3665], ["C", 0.6667, 0.6667, 0.3665], ["C", 0.8333, 0.0, 0.3665], ["C", 0.6667, 0.1667, 0.3665], ["C", 0.8333, 0.5, 0.3665], ["C", 0.0, 0.8333, 0.3665], ["C", 0.0, 0.3333, 0.3665], ["H", 0.1667, 0.6667, 0.343], ["H", 0.3333, 0.0, 0.343], ["H", 0.1667, 0.1667, 0.343], ["H", 0.3333, 0.5, 0.343], ["H", 0.5, 0.8333, 0.343], ["H", 0.5, 0.3333, 0.343], ["H", 0.6667, 0.6667, 0.343], ["H", 0.8333, 0.0, 0.343], ["H", 0.6667, 0.1667, 0.343], ["H", 0.8333, 0.5, 0.343], ["H", 0.0, 0.8333, 0.343], ["H", 0.0, 0.3333, 0.343], ["Si", 0.0018, 0.5036, 0.9999], ["Si", 0.1724, 0.8357, 0.9981], ["Si", 0.0041, 0.0029, 0.9999], ["Si", 0.1678, 0.3343, 0.0017], ["Si", 0.3377, 0.6728, 0.0006], ["Si", 0.3372, 0.1717, 0.0005], ["Si", 0.5041, 0.5082, 0.9991], ["Si", 0.67, 0.8363, 0.0009], ["Si", 0.5004, 0.0038, 0.9983], ["Si", 0.6683, 0.3364, 0.9998], ["Si", 0.8352, 0.6692, 0.999], ["Si", 0.8393, 0.1683, 0.9991], ["C", 0.1696, 0.6702, 0.0138], ["C", 0.3349, 0.0025, 0.0134], ["C", 0.1695, 0.1688, 0.0144], ["C", 0.3354, 0.5039, 0.0137], ["C", 0.5027, 0.8391, 0.0137], ["C", 0.5029, 0.3396, 0.0137], ["C", 0.6699, 0.6697, 0.0143], ["C", 0.8371, 0.002, 0.0141], ["C", 0.6694, 0.1681, 0.0124], ["C", 0.8348, 0.502, 0.0135], ["C", 0.0051, 0.8358, 0.0126], ["C", 0.0015, 0.3365, 0.0142], ["Si", 0.1671, 0.6675, 0.055], ["Si", 0.3333, 0.9999, 0.0548], ["Si", 0.1671, 0.1667, 0.0555], ["Si", 0.3339, 0.5008, 0.0551], ["Si", 0.5003, 0.8347, 0.0551], ["Si", 0.5007, 0.3349, 0.055], ["Si", 0.6673, 0.6668, 0.0552], ["Si", 0.834, 0.0003, 0.0552], ["Si", 0.667, 0.1665, 0.0545], ["Si", 0.8334, 0.5002, 0.0549], ["Si", 0.0012, 0.8337, 0.0545], ["Si", 0.9998, 0.3339, 0.0552], ["C", 0.1667, 0.5, 0.0689], ["C", 0.3333, 0.8333, 0.0689], ["C", 0.1667, 1.0, 0.0689], ["C", 0.3333, 0.3333, 0.0689], ["C", 0.5, 0.6667, 0.0689], ["C", 0.5, 0.1667, 0.0689], ["C", 0.6667, 0.5, 0.0689], ["C", 0.8333, 0.8333, 0.0689], ["C", 0.6667, 1.0, 0.0689], ["C", 0.8333, 0.3333, 0.0689], ["C", 0.0, 0.6667, 0.0689], ["C", 0.0, 0.1667, 0.0689], ["Si", 0.1667, 0.5, 0.1105], ["Si", 0.3333, 0.8333, 0.1105], ["Si", 0.1667, 1.0, 0.1105], ["Si", 0.3333, 0.3333, 0.1105], ["Si", 0.5, 0.6667, 0.1105], ["Si", 0.5, 0.1667, 0.1105], ["Si", 0.6667, 0.5, 0.1105], ["Si", 0.8333, 0.8333, 0.1105], ["Si", 0.6667, 1.0, 0.1105], ["Si", 0.8333, 0.3333, 0.1105], ["Si", 0.0, 0.6667, 0.1105], ["Si", 0.0, 0.1667, 0.1105], ["C", 0.1667, 0.6667, 0.1243], ["C", 0.3333, 0.0, 0.1243], ["C", 0.1667, 0.1667, 0.1243], ["C", 0.3333, 0.5, 0.1243], ["C", 0.5, 0.8333, 0.1243], ["C", 0.5, 0.3333, 0.1243], ["C", 0.6667, 0.6667, 0.1243], ["C", 0.8333, 0.0, 0.1243], ["C", 0.6667, 0.1667, 0.1243], ["C", 0.8333, 0.5, 0.1243], ["C", 0.0, 0.8333, 0.1243], ["C", 0.0, 0.3333, 0.1243], ["Si", 0.1667, 0.6667, 0.1658], ["Si", 0.3333, 0.0, 0.1658], ["Si", 0.1667, 0.1667, 0.1658], ["Si", 0.3333, 0.5, 0.1658], ["Si", 0.5, 0.8333, 0.1658], ["Si", 0.5, 0.3333, 0.1658], ["Si", 0.6667, 0.6667, 0.1658], ["Si", 0.8333, 0.0, 0.1658], ["Si", 0.6667, 0.1667, 0.1658], ["Si", 0.8333, 0.5, 0.1658], ["Si", 0.0, 0.8333, 0.1658], ["Si", 0.0, 0.3333, 0.1658], ["C", 1.0, 0.5, 0.1794], ["C", 0.1667, 0.8333, 0.1794], ["C", 0.0, 0.0, 0.1794], ["C", 0.1667, 0.3333, 0.1794], ["C", 0.3333, 0.6667, 0.1794], ["C", 0.3333, 0.1667, 0.1794], ["C", 0.5, 0.5, 0.1794], ["C", 0.6667, 0.8333, 0.1794], ["C", 0.5, 1.0, 0.1794], ["C", 0.6667, 0.3333, 0.1794], ["C", 0.8333, 0.6667, 0.1794], ["C", 0.8333, 0.1667, 0.1794], ["Si", 1.0, 0.5, 0.221], ["Si", 0.1667, 0.8333, 0.221], ["Si", 0.0, 0.0, 0.221], ["Si", 0.1667, 0.3333, 0.221], ["Si", 0.3333, 0.6667, 0.221], ["Si", 0.3333, 0.1667, 0.221], ["Si", 0.5, 0.5, 0.221], ["Si", 0.6667, 0.8333, 0.221], ["Si", 0.5, 1.0, 0.221], ["Si", 0.6667, 0.3333, 0.221], ["Si", 0.8333, 0.6667, 0.221], ["Si", 0.8333, 0.1667, 0.221], ["C", 0.1667, 0.6667, 0.2348], ["C", 0.3333, 0.0, 0.2348], ["C", 0.1667, 0.1667, 0.2348], ["C", 0.3333, 0.5, 0.2348], ["C", 0.5, 0.8333, 0.2348], ["C", 0.5, 0.3333, 0.2348], ["C", 0.6667, 0.6667, 0.2348], ["C", 0.8333, 0.0, 0.2348], ["C", 0.6667, 0.1667, 0.2348], ["C", 0.8333, 0.5, 0.2348], ["C", 0.0, 0.8333, 0.2348], ["C", 0.0, 0.3333, 0.2348], ["H", 0.1667, 0.6667, 0.2583], ["H", 0.3333, 0.0, 0.2583], ["H", 0.1667, 0.1667, 0.2583], ["H", 0.3333, 0.5, 0.2583], ["H", 0.5, 0.8333, 0.2583], ["H", 0.5, 0.3333, 0.2583], ["H", 0.6667, 0.6667, 0.2583], ["H", 0.8333, 0.0, 0.2583], ["H", 0.6667, 0.1667, 0.2583], ["H", 0.8333, 0.5, 0.2583], ["H", 0.0, 0.8333, 0.2583], ["H", 0.0, 0.3333, 0.2583], ["O", 0.1756, 0.188, 0.6853], ["O", 0.587, 0.4309, 0.8024], ["In", 0.8027, 0.8253, 0.6697], ["Ta", 0.7954, 0.3342, 0.6676], ["O", 0.3201, 0.3628, 0.7438], ["Ta", 0.0284, 0.7262, 0.8217], ["O", 0.1609, 0.3243, 0.9658], ["O", 0.8677, 0.0244, 0.9107], ["O", 0.1176, 0.8666, 0.8498], ["O", 0.0138, 0.8459, 0.9078], ["O", 0.1665, 0.6714, 0.6842], ["Ta", 0.1545, 0.5174, 0.705], ["O", 0.614, 0.7024, 0.6942], ["O", 0.8377, 0.1963, 0.6389], ["O", 0.6607, 0.2147, 0.6933], ["O", 0.8613, 0.1649, 0.9641], ["O", 0.9735, 0.9966, 0.6382], ["O", 0.8514, 0.0199, 0.6958], ["O", 0.6466, 0.2062, 0.9109], ["Ta", 0.8814, 0.8729, 0.8876], ["O", 0.9703, 0.8327, 0.7997], ["O", 0.1724, 0.2308, 0.9125], ["O", 0.7956, 0.7295, 0.8598], ["O", 0.4775, 0.3485, 0.9144], ["O", 0.5073, 0.5332, 0.9636], ["In", 0.9974, 0.1749, 0.6645], ["O", 0.3669, 0.5487, 0.9112], ["Ta", 0.2751, 0.7082, 0.7638], ["Ta", 0.1715, 0.3181, 0.7756], ["Ta", 0.3434, 0.3546, 0.8855], ["O", 0.5855, 0.5349, 0.7474], ["O", 0.315, 0.1946, 0.8653], ["O", 0.8449, 0.6801, 0.638], ["In", 0.873, 0.9495, 0.8083], ["O", 0.5051, 0.8356, 0.9218], ["O", 0.0264, 0.1967, 0.8048], ["O", 0.7003, 0.7346, 0.9108], ["Ta", 0.0112, 0.6886, 0.6646], ["Ta", 0.4776, 0.5486, 0.716], ["O", 0.9904, 0.3265, 0.9184], ["O", 0.0991, 0.566, 0.7399], ["O", 0.0154, 0.0218, 0.9642], ["Ta", 0.8368, 0.3324, 0.8989], ["O", 0.7235, 0.003, 0.8235], ["In", 0.4797, 0.8319, 0.6614], ["In", 0.1802, 0.4939, 0.9411], ["O", 0.8364, 0.9562, 0.7624], ["O", 0.4995, 0.2083, 0.7518], ["Ta", 0.3462, 0.8582, 0.93], ["O", 0.6772, 0.3386, 0.6366], ["Ta", 0.4743, 0.3499, 0.7684], ["O", 0.148, 0.8196, 0.6363], ["O", 0.5194, 0.9164, 0.7009], ["O", 0.1739, 0.3291, 0.637], ["Ta", 0.5305, 0.8634, 0.8227], ["Ta", 0.3416, 0.3279, 0.6643], ["Ta", 0.6607, 0.5791, 0.8324], ["O", 0.3323, 0.6669, 0.6367], ["Ta", 0.8468, 0.0834, 0.7354], ["O", 0.6913, 0.1049, 0.7433], ["In", 0.1539, 0.0225, 0.7201], ["O", 0.1798, 0.6558, 0.9161], ["O", 0.3406, 0.1876, 0.6373], ["O", 0.4509, 0.9754, 0.833], ["O", 0.6625, 0.8282, 0.9656], ["O", 0.3328, 0.8408, 0.8856], ["O", 0.868, 0.2941, 0.8612], ["O", 0.0099, 0.5132, 0.9642], ["O", 0.4364, 0.7136, 0.8522], ["O", 0.3575, 0.0669, 0.7001], ["O", 0.3434, 0.8876, 0.7455], ["In", 0.0148, 0.234, 0.849], ["O", 0.3525, 0.1808, 0.9651], ["O", 0.5049, 0.0047, 0.6368], ["O", 0.2989, 0.4766, 0.6869], ["O", 0.4836, 0.3949, 0.6936], ["O", 0.4528, 0.789, 0.7859], ["O", 0.2072, 0.4138, 0.8664], ["O", 0.4816, 0.0057, 0.9622], ["O", 0.1838, 0.8276, 0.9615], ["O", 0.8685, 0.515, 0.903], ["O", 0.6609, 0.8369, 0.6381], ["O", 0.3615, 0.0368, 0.9157], ["O", 0.8579, 0.5165, 0.6844], ["Ta", 0.0028, 0.1522, 0.937], ["Ta", 0.4956, 0.0553, 0.7214], ["O", 0.9825, 0.818, 0.6871], ["O", 0.4755, 0.4829, 0.6369], ["O", 0.9584, 0.0201, 0.8564], ["O", 0.8401, 0.5672, 0.8281], ["Ta", 0.2648, 0.6347, 0.8742], ["In", 0.9816, 0.6717, 0.9351], ["In", 0.3224, 0.0065, 0.8636], ["O", 0.128, 0.6183, 0.8496], ["O", 0.3028, 0.2642, 0.793], ["O", 0.6525, 0.3262, 0.9641], ["O", 0.0255, 0.2565, 0.744], ["Ta", 0.4992, 0.2154, 0.9363], ["O", 0.6465, 0.7255, 0.8141], ["O", 0.2292, 0.5036, 0.7849], ["O", 0.5088, 0.4849, 0.8604], ["Ta", 0.5506, 0.6914, 0.9355], ["O", 0.1538, 0.7195, 0.7924], ["O", 0.9853, 0.3512, 0.6878], ["O", 0.3515, 0.6271, 0.7302], ["O", 0.9825, 0.511, 0.6371], ["O", 0.835, 0.6698, 0.964], ["O", 0.3458, 0.6818, 0.9642]]}, "structure_after_r2scan": {"lattice_angstrom": [[9.228, 5.328, 0.0], [-9.228, 5.328, 0.0], [0.0, 0.0, 45.571]], "sites_fractional": [["Si", 0.9975, 0.5013, 0.6002], ["Si", 0.1636, 0.8321, 0.6011], ["Si", 0.9947, 0.9981, 0.6025], ["Si", 0.1662, 0.3333, 0.6007], ["Si", 0.3309, 0.6658, 0.6014], ["Si", 0.3314, 0.1671, 0.6014], ["Si", 0.4963, 0.4994, 0.6003], ["Si", 0.6627, 0.834, 0.6018], ["Si", 0.4978, 0.0006, 0.6019], ["Si", 0.6646, 0.3329, 0.601], ["Si", 0.8317, 0.6668, 0.6013], ["Si", 0.8292, 0.1697, 0.6018], ["C", 0.1647, 0.6666, 0.5873], ["C", 0.3303, 0.0001, 0.5884], ["C", 0.163, 0.1642, 0.588], ["C", 0.3308, 0.4997, 0.587], ["C", 0.4979, 0.8334, 0.5876], ["C", 0.4987, 0.3332, 0.5876], ["C", 0.6652, 0.6675, 0.5885], ["C", 0.8303, 0.002, 0.5887], ["C", 0.6645, 0.1673, 0.5875], ["C", 0.8304, 0.5005, 0.5873], ["C", 0.9973, 0.834, 0.5879], ["C", 0.9985, 0.3339, 0.5882], ["Si", 0.1665, 0.6666, 0.546], ["Si", 0.3326, 0.9999, 0.5465], ["Si", 0.1658, 0.1656, 0.5463], ["Si", 0.3327, 0.4999, 0.5459], ["Si", 0.4998, 0.8333, 0.5463], ["Si", 0.4998, 0.333, 0.5461], ["Si", 0.6665, 0.6668, 0.5463], ["Si", 0.8326, 0.0006, 0.5466], ["Si", 0.6664, 0.1665, 0.5462], ["Si", 0.8327, 0.5002, 0.546], ["Si", 0.9996, 0.8337, 0.5463], ["Si", 0.9997, 0.3333, 0.5462], ["C", 0.1667, 0.5, 0.5324], ["C", 0.3333, 0.8333, 0.5324], ["C", 0.1667, 1.0, 0.5324], ["C", 0.3333, 0.3333, 0.5324], ["C", 0.5, 0.6667, 0.5324], ["C", 0.5, 0.1667, 0.5324], ["C", 0.6667, 0.5, 0.5324], ["C", 0.8333, 0.8333, 0.5324], ["C", 0.6667, 1.0, 0.5324], ["C", 0.8333, 0.3333, 0.5324], ["C", 0.0, 0.6667, 0.5324], ["C", 0.0, 0.1667, 0.5324], ["Si", 0.1667, 0.5, 0.4908], ["Si", 0.3333, 0.8333, 0.4908], ["Si", 0.1667, 1.0, 0.4908], ["Si", 0.3333, 0.3333, 0.4908], ["Si", 0.5, 0.6667, 0.4908], ["Si", 0.5, 0.1667, 0.4908], ["Si", 0.6667, 0.5, 0.4908], ["Si", 0.8333, 0.8333, 0.4908], ["Si", 0.6667, 1.0, 0.4908], ["Si", 0.8333, 0.3333, 0.4908], ["Si", 0.0, 0.6667, 0.4908], ["Si", 0.0, 0.1667, 0.4908], ["C", 0.1667, 0.6667, 0.477], ["C", 0.3333, 0.0, 0.477], ["C", 0.1667, 0.1667, 0.477], ["C", 0.3333, 0.5, 0.477], ["C", 0.5, 0.8333, 0.477], ["C", 0.5, 0.3333, 0.477], ["C", 0.6667, 0.6667, 0.477], ["C", 0.8333, 0.0, 0.477], ["C", 0.6667, 0.1667, 0.477], ["C", 0.8333, 0.5, 0.477], ["C", 0.0, 0.8333, 0.477], ["C", 0.0, 0.3333, 0.477], ["Si", 0.1667, 0.6667, 0.4356], ["Si", 0.3333, 0.0, 0.4356], ["Si", 0.1667, 0.1667, 0.4356], ["Si", 0.3333, 0.5, 0.4356], ["Si", 0.5, 0.8333, 0.4356], ["Si", 0.5, 0.3333, 0.4356], ["Si", 0.6667, 0.6667, 0.4356], ["Si", 0.8333, 0.0, 0.4356], ["Si", 0.6667, 0.1667, 0.4356], ["Si", 0.8333, 0.5, 0.4356], ["Si", 0.0, 0.8333, 0.4356], ["Si", 0.0, 0.3333, 0.4356], ["C", 1.0, 0.5, 0.4219], ["C", 0.1667, 0.8333, 0.4219], ["C", 0.0, 0.0, 0.4219], ["C", 0.1667, 0.3333, 0.4219], ["C", 0.3333, 0.6667, 0.4219], ["C", 0.3333, 0.1667, 0.4219], ["C", 0.5, 0.5, 0.4219], ["C", 0.6667, 0.8333, 0.4219], ["C", 0.5, 1.0, 0.4219], ["C", 0.6667, 0.3333, 0.4219], ["C", 0.8333, 0.6667, 0.4219], ["C", 0.8333, 0.1667, 0.4219], ["Si", 1.0, 0.5, 0.3803], ["Si", 0.1667, 0.8333, 0.3803], ["Si", 0.0, 0.0, 0.3803], ["Si", 0.1667, 0.3333, 0.3803], ["Si", 0.3333, 0.6667, 0.3803], ["Si", 0.3333, 0.1667, 0.3803], ["Si", 0.5, 0.5, 0.3803], ["Si", 0.6667, 0.8333, 0.3803], ["Si", 0.5, 1.0, 0.3803], ["Si", 0.6667, 0.3333, 0.3803], ["Si", 0.8333, 0.6667, 0.3803], ["Si", 0.8333, 0.1667, 0.3803], ["C", 0.1667, 0.6667, 0.3665], ["C", 0.3333, 0.0, 0.3665], ["C", 0.1667, 0.1667, 0.3665], ["C", 0.3333, 0.5, 0.3665], ["C", 0.5, 0.8333, 0.3665], ["C", 0.5, 0.3333, 0.3665], ["C", 0.6667, 0.6667, 0.3665], ["C", 0.8333, 0.0, 0.3665], ["C", 0.6667, 0.1667, 0.3665], ["C", 0.8333, 0.5, 0.3665], ["C", 0.0, 0.8333, 0.3665], ["C", 0.0, 0.3333, 0.3665], ["H", 0.1667, 0.6667, 0.343], ["H", 0.3333, 0.0, 0.343], ["H", 0.1667, 0.1667, 0.343], ["H", 0.3333, 0.5, 0.343], ["H", 0.5, 0.8333, 0.343], ["H", 0.5, 0.3333, 0.343], ["H", 0.6667, 0.6667, 0.343], ["H", 0.8333, 0.0, 0.343], ["H", 0.6667, 0.1667, 0.343], ["H", 0.8333, 0.5, 0.343], ["H", 0.0, 0.8333, 0.343], ["H", 0.0, 0.3333, 0.343], ["Si", 0.0005, 0.4998, 0.0004], ["Si", 0.171, 0.8319, 0.9986], ["Si", 0.0029, 0.9986, 0.0006], ["Si", 0.1667, 0.3298, 0.0019], ["Si", 0.3364, 0.6684, 0.0009], ["Si", 0.3359, 0.1678, 0.0008], ["Si", 0.5022, 0.5036, 0.9997], ["Si", 0.6689, 0.8328, 0.0011], ["Si", 0.4993, 0.0005, 0.9988], ["Si", 0.6674, 0.3335, 0.0001], ["Si", 0.8337, 0.6656, 0.9992], ["Si", 0.8382, 0.1648, 0.9993], ["C", 0.1687, 0.6667, 0.0138], ["C", 0.334, 0.9993, 0.0134], ["C", 0.1687, 0.1651, 0.0145], ["C", 0.3338, 0.4997, 0.0137], ["C", 0.502, 0.8359, 0.0135], ["C", 0.5019, 0.3361, 0.0137], ["C", 0.6686, 0.6666, 0.0142], ["C", 0.8357, 0.9986, 0.014], ["C", 0.6688, 0.1654, 0.0122], ["C", 0.8338, 0.4991, 0.0136], ["C", 0.0037, 0.832, 0.0126], ["C", 0.0008, 0.3331, 0.0141], ["Si", 0.1669, 0.6669, 0.0551], ["Si", 0.333, 0.9993, 0.055], ["Si", 0.167, 0.1661, 0.0556], ["Si", 0.3334, 0.5, 0.0553], ["Si", 0.5002, 0.8342, 0.0551], ["Si", 0.5005, 0.3344, 0.0551], ["Si", 0.6671, 0.6663, 0.0552], ["Si", 0.8337, 0.9996, 0.0552], ["Si", 0.667, 0.166, 0.0545], ["Si", 0.8331, 0.4997, 0.055], ["Si", 0.0009, 0.833, 0.0547], ["Si", 0.9996, 0.3333, 0.0553], ["C", 0.1667, 0.5, 0.0689], ["C", 0.3333, 0.8333, 0.0689], ["C", 0.1667, 1.0, 0.0689], ["C", 0.3333, 0.3333, 0.0689], ["C", 0.5, 0.6667, 0.0689], ["C", 0.5, 0.1667, 0.0689], ["C", 0.6667, 0.5, 0.0689], ["C", 0.8333, 0.8333, 0.0689], ["C", 0.6667, 1.0, 0.0689], ["C", 0.8333, 0.3333, 0.0689], ["C", 0.0, 0.6667, 0.0689], ["C", 0.0, 0.1667, 0.0689], ["Si", 0.1667, 0.5, 0.1105], ["Si", 0.3333, 0.8333, 0.1105], ["Si", 0.1667, 1.0, 0.1105], ["Si", 0.3333, 0.3333, 0.1105], ["Si", 0.5, 0.6667, 0.1105], ["Si", 0.5, 0.1667, 0.1105], ["Si", 0.6667, 0.5, 0.1105], ["Si", 0.8333, 0.8333, 0.1105], ["Si", 0.6667, 1.0, 0.1105], ["Si", 0.8333, 0.3333, 0.1105], ["Si", 0.0, 0.6667, 0.1105], ["Si", 0.0, 0.1667, 0.1105], ["C", 0.1667, 0.6667, 0.1243], ["C", 0.3333, 0.0, 0.1243], ["C", 0.1667, 0.1667, 0.1243], ["C", 0.3333, 0.5, 0.1243], ["C", 0.5, 0.8333, 0.1243], ["C", 0.5, 0.3333, 0.1243], ["C", 0.6667, 0.6667, 0.1243], ["C", 0.8333, 0.0, 0.1243], ["C", 0.6667, 0.1667, 0.1243], ["C", 0.8333, 0.5, 0.1243], ["C", 0.0, 0.8333, 0.1243], ["C", 0.0, 0.3333, 0.1243], ["Si", 0.1667, 0.6667, 0.1658], ["Si", 0.3333, 0.0, 0.1658], ["Si", 0.1667, 0.1667, 0.1658], ["Si", 0.3333, 0.5, 0.1658], ["Si", 0.5, 0.8333, 0.1658], ["Si", 0.5, 0.3333, 0.1658], ["Si", 0.6667, 0.6667, 0.1658], ["Si", 0.8333, 0.0, 0.1658], ["Si", 0.6667, 0.1667, 0.1658], ["Si", 0.8333, 0.5, 0.1658], ["Si", 0.0, 0.8333, 0.1658], ["Si", 0.0, 0.3333, 0.1658], ["C", 1.0, 0.5, 0.1794], ["C", 0.1667, 0.8333, 0.1794], ["C", 0.0, 0.0, 0.1794], ["C", 0.1667, 0.3333, 0.1794], ["C", 0.3333, 0.6667, 0.1794], ["C", 0.3333, 0.1667, 0.1794], ["C", 0.5, 0.5, 0.1794], ["C", 0.6667, 0.8333, 0.1794], ["C", 0.5, 1.0, 0.1794], ["C", 0.6667, 0.3333, 0.1794], ["C", 0.8333, 0.6667, 0.1794], ["C", 0.8333, 0.1667, 0.1794], ["Si", 1.0, 0.5, 0.221], ["Si", 0.1667, 0.8333, 0.221], ["Si", 0.0, 0.0, 0.221], ["Si", 0.1667, 0.3333, 0.221], ["Si", 0.3333, 0.6667, 0.221], ["Si", 0.3333, 0.1667, 0.221], ["Si", 0.5, 0.5, 0.221], ["Si", 0.6667, 0.8333, 0.221], ["Si", 0.5, 1.0, 0.221], ["Si", 0.6667, 0.3333, 0.221], ["Si", 0.8333, 0.6667, 0.221], ["Si", 0.8333, 0.1667, 0.221], ["C", 0.1667, 0.6667, 0.2348], ["C", 0.3333, 0.0, 0.2348], ["C", 0.1667, 0.1667, 0.2348], ["C", 0.3333, 0.5, 0.2348], ["C", 0.5, 0.8333, 0.2348], ["C", 0.5, 0.3333, 0.2348], ["C", 0.6667, 0.6667, 0.2348], ["C", 0.8333, 0.0, 0.2348], ["C", 0.6667, 0.1667, 0.2348], ["C", 0.8333, 0.5, 0.2348], ["C", 0.0, 0.8333, 0.2348], ["C", 0.0, 0.3333, 0.2348], ["H", 0.1667, 0.6667, 0.2583], ["H", 0.3333, 0.0, 0.2583], ["H", 0.1667, 0.1667, 0.2583], ["H", 0.3333, 0.5, 0.2583], ["H", 0.5, 0.8333, 0.2583], ["H", 0.5, 0.3333, 0.2583], ["H", 0.6667, 0.6667, 0.2583], ["H", 0.8333, 0.0, 0.2583], ["H", 0.6667, 0.1667, 0.2583], ["H", 0.8333, 0.5, 0.2583], ["H", 0.0, 0.8333, 0.2583], ["H", 0.0, 0.3333, 0.2583], ["O", 0.1742, 0.1838, 0.6856], ["O", 0.5782, 0.4084, 0.8025], ["In", 0.7939, 0.8094, 0.6687], ["Ta", 0.7851, 0.3149, 0.6679], ["O", 0.3183, 0.3461, 0.7439], ["Ta", 0.0242, 0.7009, 0.8243], ["O", 0.1594, 0.3158, 0.9657], ["O", 0.8687, 0.0144, 0.9106], ["O", 0.1113, 0.8471, 0.8512], ["O", 0.0079, 0.8337, 0.909], ["O", 0.1596, 0.6632, 0.6852], ["Ta", 0.1538, 0.5084, 0.7052], ["O", 0.6173, 0.6829, 0.6958], ["O", 0.8334, 0.1884, 0.6389], ["O", 0.6606, 0.1941, 0.6945], ["O", 0.8599, 0.1586, 0.9639], ["O", 0.9784, 0.9909, 0.6389], ["O", 0.8582, 0.0038, 0.6959], ["O", 0.6472, 0.1973, 0.9117], ["Ta", 0.8735, 0.8548, 0.8889], ["O", 0.9674, 0.8058, 0.8009], ["O", 0.17, 0.2185, 0.9123], ["O", 0.7962, 0.7079, 0.8608], ["O", 0.4737, 0.3361, 0.9144], ["O", 0.503, 0.525, 0.9638], ["In", 0.9937, 0.1689, 0.6639], ["O", 0.3594, 0.5375, 0.9105], ["Ta", 0.2684, 0.6773, 0.7666], ["Ta", 0.1645, 0.2917, 0.7763], ["Ta", 0.3362, 0.3369, 0.8861], ["O", 0.5836, 0.5125, 0.7476], ["O", 0.3078, 0.1795, 0.8646], ["O", 0.842, 0.6714, 0.6381], ["In", 0.8675, 0.9211, 0.81], ["O", 0.4995, 0.8257, 0.9221], ["O", 0.024, 0.1763, 0.8054], ["O", 0.6925, 0.7229, 0.9108], ["Ta", 0.0022, 0.6622, 0.6627], ["Ta", 0.4757, 0.5313, 0.7173], ["O", 0.9912, 0.3181, 0.9184], ["O", 0.0938, 0.5434, 0.7406], ["O", 0.013, 0.0129, 0.9646], ["Ta", 0.836, 0.3205, 0.899], ["O", 0.7191, 0.9852, 0.8217], ["In", 0.4763, 0.8317, 0.6604], ["In", 0.176, 0.4863, 0.9422], ["O", 0.843, 0.9313, 0.7616], ["O", 0.4999, 0.1865, 0.7514], ["Ta", 0.3435, 0.8525, 0.9309], ["O", 0.6727, 0.3294, 0.6371], ["Ta", 0.4708, 0.3266, 0.7687], ["O", 0.1444, 0.8131, 0.6371], ["O", 0.5256, 0.8982, 0.7016], ["O", 0.1719, 0.327, 0.6369], ["Ta", 0.5263, 0.8487, 0.8237], ["Ta", 0.3476, 0.3392, 0.6618], ["Ta", 0.6596, 0.5598, 0.8336], ["O", 0.3292, 0.6622, 0.6368], ["Ta", 0.8401, 0.0554, 0.736], ["O", 0.6807, 0.0717, 0.7459], ["In", 0.164, 0.995, 0.6916], ["O", 0.1795, 0.6494, 0.9165], ["O", 0.3343, 0.1835, 0.6377], ["O", 0.4439, 0.9595, 0.832], ["O", 0.6609, 0.8223, 0.9654], ["O", 0.3325, 0.8301, 0.8854], ["O", 0.8625, 0.2751, 0.8613], ["O", 0.0065, 0.5055, 0.9644], ["O", 0.4412, 0.7045, 0.8538], ["O", 0.3584, 0.0322, 0.7], ["O", 0.346, 0.8637, 0.7474], ["In", 0.0107, 0.2157, 0.8503], ["O", 0.3503, 0.1739, 0.9651], ["O", 0.5, 0.0041, 0.637], ["O", 0.2977, 0.4677, 0.6866], ["O", 0.4778, 0.3806, 0.6925], ["O", 0.4459, 0.7578, 0.7876], ["O", 0.2056, 0.3991, 0.8658], ["O", 0.4806, 0.0018, 0.9622], ["O", 0.1831, 0.821, 0.9617], ["O", 0.8721, 0.5046, 0.9027], ["O", 0.6585, 0.8329, 0.6383], ["O", 0.3596, 0.0282, 0.9152], ["O", 0.85, 0.5015, 0.6842], ["Ta", 0.0001, 0.1419, 0.9379], ["Ta", 0.4935, 0.0233, 0.7253], ["O", 0.98, 0.8035, 0.6876], ["O", 0.4815, 0.4861, 0.6362], ["O", 0.9456, 0.9978, 0.8559], ["O", 0.8347, 0.54, 0.8291], ["Ta", 0.2679, 0.6248, 0.8761], ["In", 0.977, 0.6585, 0.9361], ["In", 0.3181, 0.9927, 0.864], ["O", 0.1294, 0.603, 0.8505], ["O", 0.2934, 0.2305, 0.7914], ["O", 0.6515, 0.323, 0.9642], ["O", 0.0192, 0.2244, 0.7444], ["Ta", 0.4986, 0.2062, 0.9372], ["O", 0.6495, 0.7073, 0.8146], ["O", 0.2242, 0.4793, 0.7852], ["O", 0.5069, 0.4682, 0.8605], ["Ta", 0.5456, 0.6828, 0.9367], ["O", 0.1487, 0.6943, 0.7937], ["O", 0.9839, 0.3422, 0.6875], ["O", 0.3473, 0.6094, 0.7305], ["O", 0.9834, 0.5058, 0.6364], ["O", 0.8313, 0.6637, 0.964], ["O", 0.3449, 0.6738, 0.9643]]}, "definitions": "The barrier for holes is the channel's valence edge less the insulator's, and that for electrons is the insulator's conduction edge less the channel's. By our own rule, the glass's valence edge passes over one filled level for every 20 anions, which in oxides usually puts it 0.2 to 0.7 eV under the highest, and with nitrogen can put it further. Its conduction edge passes over up to as many empty levels that are spread over fewer than ten atoms.", "run_times": ["r²SCAN and HSE06 on the channel's crystal (8 atoms): 8 s on 16 vCPUs (Intel Xeon).", "melt, quench and vibrations of the glass with PET-MAD, 6 runs (96 atoms): 2,368 to 2,606 s each on 4 vCPUs (AMD EPYC).", "r²SCAN relaxation of the glass in the DFT code, 6 runs (96 atoms): 243 to 528 s each on 16 vCPUs (AMD EPYC).", "levels of the glass in the DFT code, once with HSE06 and twice with dielectric-dependent PBE0, 6 runs (96 atoms): 219 to 619 s each on 16 vCPUs (AMD EPYC, Intel Xeon).", "melt and quench of the insulator on the channel with PET-MAD, 10 runs (276 atoms): 1,402 to 4,971 s each on 16 vCPUs (AMD EPYC, Intel Xeon).", "r²SCAN relaxation of the stack in the DFT code, 10 runs (372 atoms): 168 to 1,017 s each on 16 vCPUs (AMD EPYC, Intel Xeon)."]}